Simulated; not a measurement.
{"property": "adsorption energy", "adsorbate": "Hf(NEtMe)4", "adsorbate_name": "tetrakis(ethylmethylamido)hafnium", "adsorbate_formula": "C12H32HfN4", "surface": "Ru(0001), with a full layer of H in fcc hollows", "series": ["Adsorption of compounds of Hf on Ru(0001), with a full layer of H in fcc hollows, changing the ligands", "Adsorption of Hf(NEtMe)4 on Ru(0001), changing how the surface is ended"], "definition": "The energy of the slab with one adsorbate, less those of the relaxed clean slab and the free adsorbate, so that a negative one means binding. It has no zero-point, thermal or spin–orbit term.", "method": "Plane-wave PAW DFT, with a dipole correction and Gaussian smearing of 0.2 eV, extrapolated to none. r²SCAN+rVV10 relaxed the slabs at a cutoff of 570 eV with a shifted 2×2 mesh, and their energies are single points with a shifted 3×3 mesh. rev-vdW-DF2 and vdW-DF2 each relaxed the lowest structure and its references again, with no search of its own (so a looser form may be lower in it) and with the slab scaled to its own lattice, at 510 eV (570 for vdW-DF2). The free adsorbate is in a box, at Γ with 0.01 eV of smearing, relaxed from a conformer that the learned potential OrbMol chose. The DFT code's cutoffs are the middle of a smooth edge, and its single points have its search for lower electronic states. The slab's runs have no spin.", "slab": "The slab was cut from the bulk crystal, with 4 atomic layers. The lowest 2 are held at the bulk's places. Its pattern was then repeated in a wider cell. Its cell has 100 Ru and 25 H, and one adsorbate on one side, which is 0.63 per nm².", "search": "The learned potential PET-MAD with D3 and another learned potential proposed poses from 240 starts and 48 further moves. DFT took a few steps in 10 trials, and went on to relax 5. The search was for the whole molecule, and didn't look for its reactions, whose products may lie much lower. Starts were put in contact, so a barrier may lie between the gas and a structure here.", "known_errors": "This sort of face wasn't checked against measurements. On others r²SCAN+rVV10 mostly bound small adsorbates too strongly, with mean errors of 23% for atoms, radicals and CO on bare metals, 31% for other molecules there and 41% on bare conducting compounds. Against the RPA on its own structures, on Cu, Ru, Mo and TiN, r²SCAN+rVV10 bound molecules more strongly by 0.42 eV on average (44%, in 38 cases), and atoms and radicals by 0.45 eV (12%, in 17). rev-vdW-DF2 did so by 21% and 13%. In 70 random cases, two searches that were at least as thorough as this one differed by over 0.05 eV in five (by up to 1.2 eV, or about 50%), and in a sixth only one of them found a minimum with the molecule whole. So a lower structure is missed in a few per cent or more. In 25 cases, 1.3 to 2 times the area moved the energy by 0.02 eV on average (1%), and 0.19 at most. On ten metallic faces two more held layers moved CO's and O's energies by 0.06 eV on average (2%), and by 0.13 at most.", "adsorption_energy_eV": {"r²SCAN+rVV10": -1.17, "rev-vdW-DF2": -1.0, "vdW-DF2": -0.96}, "agreement": "The 3 functionals agree on the sign. They span 0.21 eV, or 18% of r²SCAN+rVV10's value.", "lower_product_from_another_start": {"about": "So in r²SCAN+rVV10 the whole adsorbate is at best metastable. The barrier to this wasn't calculated and may be high, and other products may lie lower.", "binding": "It has become C12H33HfN4 (with H from the slab, with no bond to the surface). Within the slab 3 Ru–H bonds opened.", "energy_from_the_same_zero_eV": {"r²SCAN+rVV10": -1.58, "rev-vdW-DF2": -1.36, "vdW-DF2": -1.29}}, "log10_of_the_desorption_rate_per_s": {"about": "Only an estimate, which takes the binding energy for the barrier. Its prefactor of 1e16 per second is assumed, and could be off by two or three powers of ten. Each 0.1 eV of error in the energy is about another, and r²SCAN+rVV10 mostly binds too strongly, so the true rate is probably higher, and may lie outside the range. A reaction may come first.", "150 °C": {"r²SCAN+rVV10": 2, "range_over_the_functionals": [2, 5]}, "300 °C": {"r²SCAN+rVV10": 6, "range_over_the_functionals": [6, 8]}}, "in_r²SCAN+rVV10": {"geometry": {"about": "A bond here is a distance within 0.4 Å of the sum of two covalent radii, or 0.3 Å with H.", "binding": "No atom of it is within bonding distance of the surface, and it has no ordinary hydrogen bond.", "pair_that_comes_nearest_to_a_bond_ang": {"adsorbate H to surface Ru": 2.75}, "height_of_its_lowest_C_over_the_outermost_Ru_ang": 3.74, "its_most_changed_bonds_free_and_adsorbed_ang": {"Hf–N": [[2.047, 2.087], [2.038, 2.024], [2.032, 2.02], [2.05, 2.048]]}, "largest_move_in_the_slab_but_for_H_ang": {"Ru": 0.01}, "shortest_distance_to_its_periodic_images_ang": 4.91}, "parts_of_the_energy_eV": {"straining_the_slab": 0.01, "straining_the_adsorbate": 0.17, "between_its_periodic_images_without_the_slab": -0.02, "joining_the_two_in_those_shapes": -1.33}, "rVV10's_term_within_the_whole_eV": -0.99, "bader_charges_e": {"net_on_the_adsorbate's_atoms": 0.14}, "dipole_of_the_free_adsorbate_debye": 0.35, "work_function_clean_and_covered_eV": [5.08, 4.39], "d_band_centre_of_the_clean_site_from_the_fermi_level_eV": {"Ru": -1.81}, "other_relaxed_structures": [{"binding": "No atom of it is within bonding distance of the surface, and it has no ordinary hydrogen bond.", "energy_from_the_same_zero_eV": -1.13}, {"binding": "No atom of it is within bonding distance of the surface, and it has no ordinary hydrogen bond.", "energy_from_the_same_zero_eV": -1.1}], "structure": {"about": "In Å, from the slab's nearest atom, with z along the outward normal.", "cell_ang": [[13.485, 0.0, 0.0], [-6.743, 11.678, 0.0], [0.0, 0.0, 31.0]], "adsorbate": ["Hf -1.02 1.77 3.73", "C -0.39 -0.99 6.67", "C -1.19 0.25 6.31", "N -0.43 1.28 5.61", "C 0.62 1.87 6.40", "H 0.07 -1.42 5.77", "H 0.41 -0.77 7.37", "H -1.03 -1.75 7.12", "H -1.62 0.68 7.23", "H -2.04 -0.05 5.68", "H 0.23 2.25 7.36", "H 1.43 1.17 6.64", "H 1.06 2.72 5.87", "C -3.45 5.00 3.00", "C -3.25 3.50 2.82", "N -2.73 2.81 3.99", "C -3.59 2.88 5.15", "H -2.52 5.48 3.32", "H -4.22 5.21 3.74", "H -3.77 5.46 2.06", "H -4.21 3.04 2.51", "H -2.57 3.32 1.98", "H -3.68 3.90 5.55", "H -3.21 2.25 5.95", "H -4.61 2.54 4.90", "C 0.63 5.24 4.04", "C 0.39 4.39 2.80", "N 0.50 2.96 3.03", "C 1.87 2.50 3.03", "H 1.61 5.05 4.47", "H -0.13 5.02 4.80", "H 0.57 6.30 3.80", "H -0.60 4.62 2.39", "H 1.11 4.69 2.01", "H 1.94 1.44 3.29", "H 2.49 3.05 3.75", "H 2.34 2.63 2.04", "C -3.82 -0.16 2.88", "C -2.51 -0.93 2.74", "N -1.33 -0.11 2.88", "C -0.14 -0.92 2.72", "H -4.66 -0.83 2.70", "H -3.87 0.65 2.16", "H -3.93 0.27 3.88", "H -2.50 -1.43 1.75", "H -2.48 -1.76 3.47", "H -0.09 -1.38 1.72", "H -0.11 -1.74 3.45", "H 0.77 -0.32 2.84"], "nearest_atoms_of_the_slab": ["H 0.00 0.00 0.00", "H -2.69 -0.01 0.00", "H 1.34 2.31 0.01", "H -1.34 -2.38 -0.01", "H -0.01 4.64 -0.01", "H -2.69 4.65 -0.01", "H 1.37 -2.37 0.01", "H -4.06 -2.37 0.01", "H -1.35 2.31 0.01", "H 2.71 4.64 0.01", "H -4.05 6.98 0.01", "H -4.05 2.31 0.00", "H 4.05 2.31 0.01", "H -5.39 -0.03 0.01", "H -5.39 4.64 0.01", "Ru 0.01 -1.58 -1.02", "Ru -2.70 -1.58 -1.02", "Ru -2.69 3.09 -1.02", "H 1.35 6.98 0.02", "Ru -4.04 5.42 -1.03", "Ru 2.70 3.09 -1.02", "Ru 1.35 5.42 -1.02", "Ru -4.04 0.75 -1.02", "H 2.69 -0.03 0.02", "H -1.35 6.98 0.02", "Ru -1.35 5.43 -1.02", "Ru 0.00 3.08 -1.02", "H -6.74 2.31 0.02"]}}, "as_the_other_functionals_relaxed_it": {"rev-vdW-DF2": {"lattice_longer_by_percent": 0.5, "distance_from_its_H_to_Ru_ang": 2.75}, "vdW-DF2": {"lattice_longer_by_percent": 3.6, "distance_from_its_H_to_Ru_ang": 3.01}}, "orbital_levels_from_the_vacuum_eV": {"about": "An empty level within 1.2 eV of the vacuum is left out.", "r²SCAN+rVV10": {"free_adsorbate": {"highest_filled": -4.68}}}, "runs_below": "They are those on the slab with its adsorbate, and any that ran out of memory. The references' had like inputs, and are left out with their warnings. The first steps were stopped after six on purpose, which the DFT code can call a failure.", "run_times": ["relaxations with a learned potential, and not DFT (174 atoms): 48 s on one shared H100.", "search for poses with the learned potential PET-MAD-S 1.6.0 and D3 (174 atoms): 2,175 s on 16 vCPUs (Intel Xeon).", "run in the DFT code that needed more memory, 13 runs: 141 to 772 s each on 8 vCPUs (AMD EPYC, Intel Xeon).", "r²SCAN+rVV10 first steps from several poses in the DFT code, 3 runs (174 atoms): 1,693 to 3,025 s each on 16 vCPUs (AMD EPYC, Intel Xeon).", "r²SCAN+rVV10 relaxation, 5 runs (174 atoms): 277 to 1,634 s each on 16 vCPUs (AMD EPYC, Intel Xeon).", "r²SCAN+rVV10 single point, 5 runs (174 atoms): 387 to 1,077 s each on 32 vCPUs (AMD EPYC, Intel Xeon).", "rev-vdW-DF2 relaxation, 2 runs (174 atoms): 389 to 807 s each on 16 vCPUs (AMD EPYC).", "rev-vdW-DF2 single point, 2 runs (174 atoms): 129 to 157 s each on 32 vCPUs (Intel Xeon).", "vdW-DF2 relaxation, 2 runs (174 atoms): 654 to 1,203 s each on 16 vCPUs (AMD EPYC, Intel Xeon).", "vdW-DF2 single point, 2 runs (174 atoms): 148 to 251 s each on 32 vCPUs (AMD EPYC)."]}